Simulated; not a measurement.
{"formula": "CeVOTe2", "space_group": "C2/m", "property": "band gap", "method": {"name": "HSE06, without phonons or spin–orbit coupling", "program": "dft", "known_error": "In our tests HSE06 gave no result for about one crystal in 500."}, "notes": ["The remaining notes are on the crystal's structure and ground state.", "r²SCAN leaves the 4f electron of trivalent Ce at the Fermi level, which can make an insulator a metal. A partly filled 4f shell has several states in r²SCAN, and a calculation can end in one that is up to 0.1 eV per atom above the lowest.", "r²SCAN can give a metal moments that are too large, or that the real one lacks, and can choose the wrong order."], "values": {"band_gap_eV": null}, "structure": {"cell": {"a": 12.066, "b": 4.053, "c": 9.271, "beta": 93.82}, "sites": [["Ce", "4i", 0.2175, 0, 0.3373], ["V", "2a", 0, 0, 0], ["V", "2d", 0, 0.5, 0.5], ["O", "4i", 0.3308, 0, 0.55], ["Te", "4i", 0.0588, 0, 0.7058], ["Te", "4i", 0.3552, 0, 0.9373]], "relaxed_in": "r²SCAN", "starting_structure": "a calculated one, made by putting other elements into a structure from the Materials Project or the Crystallography Open Database and relaxing it with the learned potential PET-OMat"}, "ground_state": {"method": "r²SCAN", "program": "dft", "energy_above_hull_meV_per_atom": 44, "band_gap_eV": 0.0, "band_gap_with_spin_orbit_eV": 0.0, "magnetic_order": "ferromagnetic"}, "notes_on_the_results": {"notes": ["HSE06 gave no result. The run of HSE06 didn't finish."]}, "run_times": {"this_property": ["HSE06 single point with band energies, unfinished (10 atoms, 96 k-points, bands at 8 k-points, spin-polarised): 5.0 h on 16 vCPUs (Intel Xeon).", "HSE06 single point with band energies, unfinished (10 atoms, 96 k-points, bands at 8 k-points, spin-polarised): 10 h on 32 vCPUs (Intel Xeon).", "PBEsol+U single point, 2 runs (10 atoms, 12 k-points, spin-polarised): 50 s to 3.4 min each on 4 vCPUs (Intel Xeon).", "PBEsol+U search for the lowest filling of the orbitals (10 atoms, 12 k-points, spin-polarised, light settings): 4.5 min on 4 vCPUs (Intel Xeon).", "Together these used 401 vCPU-hours."]}}